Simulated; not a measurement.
{"formula": "La4Ni3O8", "space_group": "I4/mmm", "property": "refractive index and optical absorption", "method": {"name": "r²SCAN+U by independent particles, moved to HSE06's gap, without excitons, local fields, phonons or spin–orbit coupling", "program": "dft", "known_error": "We have no test on magnets, and in our tests on 54 other crystals with direct gaps over 1.2 eV, it missed the refractive index measured below the gap by 3% on average."}, "notes": ["In a magnet one shift for all transitions is crude, and those within an ion's own shell, which colour many such crystals, are missing. r²SCAN+U misplaces the f levels of La, so the transitions from or to them are unreliable.", "The onsets share the error of HSE06's gap. In our tests on 44 magnetic insulators of 3d metals, HSE06 missed the measured gap, mostly an edge of absorption, by 0.7 eV on average, and was usually too wide.", "The remaining notes are on the crystal's structure and ground state.", "In our tests on oxides, the gap in r²SCAN with a U missed measured ones by 0.5 eV on average, and was about as often too wide as too narrow.", "r²SCAN+U can choose the wrong magnetic order, or give one to a crystal that really has none."], "caution": "Some of these results are doubtful; see the notes after them.", "values": {"refractive_index_at_long_wavelengths": 2.46, "electronic_permittivity": 6.06, "refractive_index_at_589_nm": 1.75, "refractive_index_at_589_nm_by_polarisation": {"across c": 2.54, "along c": 0.01}, "birefringence_at_long_wavelengths": 0.519, "birefringence_at_589_nm": 2.538, "abbe_number": null, "onset_of_direct_absorption_at_1_per_μm_eV": 1.75, "onset_above_band_gap_eV": 0.27, "onset_of_direct_absorption_at_10_per_μm_eV": 1.75, "efficiency_of_an_ideal_solar_cell_0.5_μm_thick_by_direct_absorption_percent": 21.3}, "structure": {"cell": {"a": 4.026, "c": 25.65}, "sites": [["La", "4e", 0, 0, 0.2993], ["La", "4e", 0, 0, 0.4339], ["Ni", "2a", 0, 0, 0], ["Ni", "4e", 0, 0, 0.1196], ["O", "4c", 0, 0.5, 0], ["O", "4d", 0, 0.5, 0.25], ["O", "8g", 0, 0.5, 0.1252]], "relaxed_in": "r²SCAN+U (U = 2.4 eV on Ni)", "starting_structure": "a measured one from the Crystallography Open Database"}, "ground_state": {"method": "r²SCAN+U", "program": "dft", "energy_above_hull_meV_per_atom": 122, "magnetic_order": "antiferromagnetic"}, "notes_on_the_results": {"notes": ["Every transition is moved up by 0.55 eV, which makes the least direct gap 1.75 eV, as in HSE06. The band gap in HSE06 is 1.48 eV, and without phonons nothing is absorbed between the two.", "The transition across r²SCAN+U's least direct gap is weak: its Kane energy 2|p|²/m is 0.50 eV, as a mean over polarisations (0.00 across c and 1.5 along c). No transition at that point up to 3.0 eV higher has a mean Kane energy of 1 eV. But absorption is strong just above that gap, so the transition across the least direct gap doesn't describe the edge.", "Some polarisation reaches 1 per μm at 1.75 eV, and at 2.05 eV all of them do, a spread of 0.30 eV. By axis, it is first reached at 2.05 eV across c and 1.75 eV along c.", "Up to 9 eV, the mean ε₂, smoothed, has peaks of 11 at 1.8 eV, 1.4 at 2.7 eV and 3.5 at 5.0 eV.", "Light of 589 nm lies above the direct gap, so the index there is the real part of a complex one, which we haven't tested and which can change fast with the wavelength. The mean index rises by 1.3449 from 656 to 486 nm, for an Abbe number of 0.6, which doesn't count, since the crystal absorbs at or near those wavelengths.", "Sunlight (AM1.5G) offers 29.8 mA/cm² above the band gap of 1.48 eV, of which a film 500 nm thick on a mirror, with no reflection at its front, absorbs 19.8. With only the radiative loss of a perfect absorber with that gap, a film's efficiency would be 21.3%.", "The remaining notes are on the crystal's structure and ground state.", "The lowest calculated mixture of competing phases rests on the fitted energy of Ni, with which that metal's compounds are usually off by 0.1 eV for each of its atoms, and seldom by over 0.3. Alloys and other metal-rich compounds of Ni are left out in r²SCAN+U, and one of them might lower the mixture."]}, "run_times": {"this_property": ["HSE06 single point with band energies (30 atoms, 20 k-points, bands at 2 k-points, spin-polarised): 20 min on 16 vCPUs (AMD EPYC).", "r²SCAN+U single point with independent-particle optics, 2 runs (30 atoms, 100 k-points, spin-polarised): 91 s (1 k-point for the optics, 165 empty bands) and 46 min (216 empty bands) on 16 vCPUs.", "Together these used 18 vCPU-hours."]}}